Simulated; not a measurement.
{"formula": "SrPd2Ga2", "space_group": "P4/nmm", "property": "orbital make-up of the electronic states", "method": {"name": "r²SCAN, with Löwdin's projections of the states", "program": "our DFT code", "known_error": "In our tests on 61 crystals, our DFT code and VASP agreed within 0.05 eV on a centre and 1 point on a share nine times in ten, but another choice of orbitals often changes a share by 10 to 60% of itself, and typically moves a centre by 0.1 eV, or by 0.3 for an early metal's d and 0.7 for a metal's p."}, "notes": ["Our DFT code projects the states on free atoms' orbitals, made orthogonal by Löwdin's method, and our own script averages over energy, so counts and shares are approximate.", "A shell's centre is the mean energy of the middle 80% of its filled states, over all its element's atoms, and its marks are the means around their 10% and 90% points. Its count includes its share of the bonds, so a formally empty shell has one too.", "Energies are from the Fermi level, and states are counted down to −12 eV, or −17 for Ga 4s and Ga 4p. A shell may have gaps between its marks, so its centre is a mean and needn't be a level. Weight in a distant band can pull a mark far out, and the centre too.", "Densities of states are of both spins, and are converged to about 5%, except beside narrow peaks and in dips. Those at the Fermi level are averaged over about 0.1 eV, so beside a steep edge they take in its tail.", "The rest of the states lies in shells that aren't named, such as most elements' outer s, or in no orbital, as between the atoms. Most metals' empty p shells aren't projected on, so their neighbours' counts and shares take in part of that weight.", "The empty d shell of Sr is projected on for the shares, and not for the counts.", "The d shell of Sr is wide enough to take in part of the neighbours' states, so its weight at the Fermi level can be too high."], "structure": {"origin_choice": 2, "cell": {"a": 4.464, "c": 10.007}, "sites": [["Sr", "2c", 0.25, 0.25, 0.2458], ["Pd", "2a", 0.75, 0.25, 0], ["Pd", "2c", 0.25, 0.25, 0.6269], ["Ga", "2b", 0.75, 0.25, 0.5], ["Ga", "2c", 0.25, 0.25, 0.8804]], "relaxed_in": "r²SCAN", "starting_structure": "a calculated one from the Alexandria database"}, "values": {"filled_shells": {"Pd 4d": {"electrons_per_atom": 9.4, "centre_eV": -3.38, "lower_mark_eV": -4.6, "upper_mark_eV": -2.3}, "Ga 4s": {"electrons_per_atom": 1.3, "centre_eV": -6.43, "lower_mark_eV": -8.2, "upper_mark_eV": -1.5}, "Ga 4p": {"electrons_per_atom": 2.2, "centre_eV": -2.68, "lower_mark_eV": -5.5, "upper_mark_eV": -0.3}}, "states_at_the_fermi_level_per_eV_per_atom": 0.48, "mean_states_per_eV_per_atom_in_ranges_from_the_fermi_level": {"−1.5 to 0 eV": 0.39, "−0.3 to 0 eV": 0.51, "0 to 0.3 eV": 0.46, "0 to 1.5 eV": 0.45}, "shares_at_the_fermi_level_percent": {"Ga 4p": 47, "Pd 4d": 20, "Sr 4d": 18, "Ga 4s": 6, "the rest": 8}, "states_at_the_fermi_level_per_eV_per_atom_of_its_element": {"Sr 4d": 0.44, "Pd 4d": 0.25, "Ga 4s": 0.072, "Ga 4p": 0.57}}, "ground_state": {"method": "r²SCAN", "program": "our DFT code", "energy_above_hull_meV_per_atom": 19, "magnetic_order": "none"}, "notes_on_the_results": {"notes": ["Within 1.5 eV of the Fermi level the density of states, per eV and atom and averaged over about 0.1 eV, is highest (0.52) at −0.15 eV. Within 1.5 eV of the Fermi level it is lowest (0.26) at −1.05 eV."]}, "run_times": {"this_property": ["Our DFT code, r²SCAN single point with density of states, 2 runs (10 atoms, 256 k-points, 1,575-point k-mesh for the density of states): 19 to 20 s each on 16 vCPUs (AMD EPYC).", "Of these, the runs added for the analysis of the shells (methods run: r²SCAN) used 5.3 vCPU-minutes.", "Of these, the runs added for the analysis of the Fermi level (methods run: r²SCAN) used 5.1 vCPU-minutes.", "A calculation may also rest on runs that weren't added for it."]}}